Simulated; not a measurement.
{"fragment": "F", "formula": "F", "covered_by": "Si*, 17 in the cell, or 16.5 a nm²", "face": "Ir(111)", "about": "Part of a network of reactions for the thermal atomic layer deposition of Ir on itself. The slab was cut from the crystal at rev-vdW-DF2's lattice (a = 3.859 Å), and is 11.1 Å thick, with its lowest 67% of atoms held. In rev-vdW-DF2's tests of this slab with Cl, CO and an adatom, a finer k-mesh than the energies' moved an energy of adsorption by up to 0.02 eV (1.0%), a wider cell (where the site was the same) by 0.05 eV (2.3%), and more held layers by 0.06 eV (2.9%), where the percentages are of those energies' mean size.", "method": "Plane-wave PAW DFT in our DFT code. rev-vdW-DF2 made the structures and vibrations, from starts that learned potentials proposed, and r²SCAN+rVV10, optB88-vdW and RPBE are single points on those structures. optB88-vdW is close kin to rev-vdW-DF2, so their agreement shows little. RPBE has no dispersion, so it binds large fragments too weakly, to the slab and to each other. A star marks what is adsorbed. Energies are electronic, with no zero-point energy unless they say so. PET-MAD ran with D3 dispersion. The slab is Ir96, with its lowest 64 atoms held, in a cell of 1.03 nm² by 30 Å, with a dipole correction. Its k-mesh is 2×2 shifted for structures and 3×3 shifted for energies, which are extrapolated from a Gaussian smearing of 0.2 eV. Each energy had a search for lower electronic states. rev-vdW-DF2's also tested for a magnet, and the other methods have spin only where it found one. In a bond or a structure the slab's atoms are marked (s) and the layer's (l), and z is from the slab's highest atom under the layer alone. Atoms count as bonded within 1.22 times the sum of their covalent radii plus 0.1 Å, and hollows of different stacking aren't told apart. Wavenumbers are with the slab held still, so by the reduced mass the stretch of a bond to one of its atoms is too low, by up to about half where that atom is much the lighter. The layer is held still too, so the stretch of a heavy atom's bond to one of its light atoms can be several times too low. The layer serves as the surface. Its atoms stay near their places in the lowest arrangement found in which all touch the slab, and none of the slab's moves by over about 1.8 Å. Each energy is taken against that layer alone. Whatever the equation names is added to the whole layer. Whether such a layer would form, or last at a process's temperature, isn't tested here.", "the_layer_alone_in_rev-vdW-DF2": {"copies_by_their_bonds": {"Si to 3 Ir": 10, "Si to 2 Ir": 3, "Si to 1 Ir": 2, "no bond to the slab": 1, "Si to 4 Ir": 1}, "contacts_of_bonding_length_between_copies": {"Si–Si": 34}}, "known_errors": ["Against 9 binding energies of H, O and small molecules on Ru, Rh and Ir, derived from measurements, the mean absolute error was 0.33 eV (29% of the mean size) in rev-vdW-DF2, 0.49 (43%) in r²SCAN+rVV10, 0.33 (29%) in optB88-vdW and 0.29 (25%) in RPBE. In rev-vdW-DF2, all of them were too strong. RPBE's error is mostly that of NH₃ and two alkanes, which it binds too weakly or not at all. In rev-vdW-DF2, 7 differences between them of over 0.2 eV (0.61 on average) were 25% off, and 100% had the right sign. So rev-vdW-DF2 missed our pass mark (0.2 eV and 25%, with differences under 50% off and 85% right in sign). Trends between faces are barely tested. No measured case had a halogen, a precursor or a large ligand, or was on Mo or a compound.", "That check is of clean faces. Among spectators only two values were checked, water's binding among O on Ru and CO's barrier to burning among O on Rh (with 0.44 of a layer, against the measured 0.5), and the mean absolute error was 0.18 eV (20% of the mean size) in rev-vdW-DF2, 0.33 (37%) in r²SCAN+rVV10, 0.18 (21%) in optB88-vdW and 0.27 (30%) in RPBE. These are too few for a pass.", "A lower arrangement may exist. A fragment that is no step's reactant has seldom had such a start.", "Of 161 random states and tops on covered faces, a search twice as long from another seed found one lower by over 0.1 eV for 29 (18%), by 1.12 eV at most, and only a higher one for 25. It found one for 1 of the 2 that had none.", "In 14 random cases with no spin in the narrower cells, VASP's r²SCAN+rVV10 gave the saddles' heights over their two ends within 0.008 eV of this program's on average (1.0% of their mean size), and 0.04 eV at worst."], "search": "The learned potential PET-MAD relaxed 32 starts. Another learned potential relaxed the lowest again, with more starts. DFT relaxed 2 of the proposed structures.", "reaction": "F(g) → F*", "its_energy_eV": {"covered": {"rev-vdW-DF2": -5.59, "r²SCAN+rVV10": -5.52, "optB88-vdW": -5.59, "RPBE": -5.21, "range": "0.38 eV, 7% of their mean size (0.07 eV without RPBE)", "signs": "agree"}, "clean": {"rev-vdW-DF2": -3.64, "r²SCAN+rVV10": -3.52, "optB88-vdW": -3.62, "RPBE": -3.18}}, "rise_from_the_clean_face_eV": {"rev-vdW-DF2": -1.95, "r²SCAN+rVV10": -2.01, "optB88-vdW": -1.97, "RPBE": -2.03, "range": "0.08 eV, 4% of their mean size (0.06 eV without RPBE)", "signs": "agree"}, "in_rev-vdW-DF2": {"bonded": "F to 1 Si", "bonded_on_the_clean_face": "F to 1 Ir", "bonds_to_the_slab_Å": {"F1–Si(l)": [1.61]}, "bader_charge_e": -0.86, "work_function_eV": {"the_layer_alone": 4.68, "with_it": 4.94}, "structure_Å": "F1 0.00 0.00 4.66; Si(l) -0.11 -0.04 3.05"}, "doubts": ["Some of these results are doubtful; see the notes after them."], "notes_on_the_results": {"doubts": ["The layer itself may not last. In rev-vdW-DF2 a structure of it in which a copy rose out of contact with the slab lay 0.70 eV lower, and was set aside."]}, "run_times": ["a search for a fragment's layers with the learned potential PET-MAD (114 atoms): 1,962 s on 16 vCPUs (AMD EPYC).", "anneals by molecular dynamics, and relaxations with a learned potential, and not DFT (113 atoms): 117 s on one shared H100.", "relaxations with a learned potential, and not DFT, 2 runs (113 to 114 atoms): 1 to 4 s each on one shared H100.", "rev-vdW-DF2 relaxation of a slab in our DFT code, 7 runs (113 to 114 atoms): 109 to 300 s each on 16 vCPUs (AMD EPYC, Intel Xeon).", "rev-vdW-DF2 single point on a slab in our DFT code, with a search for lower electronic states, 4 runs (113 to 114 atoms): 60 to 903 s each on 16 vCPUs (AMD EPYC, Intel Xeon).", "a search for a fragment's poses with the learned potential PET-MAD (114 atoms): 103 s on 16 vCPUs (AMD EPYC).", "r²SCAN+rVV10 single point on a slab in our DFT code, with a search for lower electronic states, 2 runs (113 to 114 atoms): 243 to 302 s each on 16 vCPUs (AMD EPYC).", "optB88-vdW single point on a slab in our DFT code, with a search for lower electronic states, 2 runs (113 to 114 atoms): 89 to 248 s each on 16 vCPUs (AMD EPYC, Intel Xeon).", "RPBE single point on a slab in our DFT code, with a search for lower electronic states, 2 runs (113 to 114 atoms): 75 to 85 s each on 16 vCPUs (AMD EPYC).", "rev-vdW-DF2 force constants of an adsorbate by finite differences in our DFT code (114 atoms): 257 s on 16 vCPUs (Intel Xeon)."]}